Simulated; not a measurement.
{"formula": "MgNiRhSn", "space_group": "F-43m", "property": "orbital make-up of the electronic states", "method": {"name": "r²SCAN, with Löwdin's projections of the states", "program": "our DFT code", "known_error": "In our tests on 61 crystals, our DFT code and VASP agreed within 0.05 eV on a centre and 1 point on a share nine times in ten, but another choice of orbitals often changes a share by 10 to 60% of itself, and typically moves a centre by 0.1 eV, or by 0.3 for an early metal's d and 0.7 for a metal's p."}, "notes": ["Our DFT code projects the states on free atoms' orbitals, made orthogonal by Löwdin's method, and our own script averages over energy, so counts and shares are approximate.", "A shell's centre is the mean energy of the middle 80% of its filled states, over all its element's atoms, and its marks are the means around their 10% and 90% points. Its count includes its share of the bonds, so a formally empty shell has one too.", "Energies are from the Fermi level, and states are counted down to −12 eV, or −17 for Sn 5s and Sn 5p. A shell may have gaps between its marks, so its centre is a mean and needn't be a level. Weight in a distant band can pull a mark far out, and the centre too.", "Densities of states are of both spins, and are converged to about 5%, except beside narrow peaks and in dips. Those at the Fermi level are averaged over about 0.1 eV, so beside a steep edge they take in its tail.", "The rest of the states lies in shells that aren't named, such as most elements' outer s, or in no orbital, as between the atoms. Most metals' empty p shells aren't projected on, so their neighbours' counts and shares take in part of that weight.", "These states are calculated without spin–orbit coupling, which would split Sn 5p."], "structure": {"cell": {"a": 6.219}, "sites": [["Mg", "4a", 0, 0, 0], ["Ni", "4c", 0.25, 0.25, 0.25], ["Rh", "4d", 0.75, 0.75, 0.75], ["Sn", "4b", 0.5, 0.5, 0.5]], "relaxed_in": "r²SCAN", "starting_structure": "a calculated one from the Open Quantum Materials Database"}, "values": {"filled_shells": {"Ni 3d": {"electrons_per_atom": 9.1, "centre_eV": -1.84, "lower_mark_eV": -3.2, "upper_mark_eV": -1.0}, "Rh 4d": {"electrons_per_atom": 8.7, "centre_eV": -2.7, "lower_mark_eV": -4.6, "upper_mark_eV": -1.2}, "Sn 5s": {"electrons_per_atom": 1.4, "centre_eV": -8.73, "lower_mark_eV": -10.0, "upper_mark_eV": -4.7}, "Sn 5p": {"electrons_per_atom": 3.2, "centre_eV": -4.15, "lower_mark_eV": -6.1, "upper_mark_eV": -1.2}}, "states_at_the_fermi_level_per_eV_per_atom": 0.66, "mean_states_per_eV_per_atom_in_ranges_from_the_fermi_level": {"−1.5 to 0 eV": 0.7, "−0.3 to 0 eV": 0.79, "0 to 0.3 eV": 0.54, "0 to 1.5 eV": 0.37}, "shares_at_the_fermi_level_percent": {"Ni 3d": 34, "Rh 4d": 33, "Sn 5p": 19, "Sn 5s": 2, "the rest": 12}, "states_at_the_fermi_level_per_eV_per_atom_of_its_element": {"Ni 3d": 0.89, "Rh 4d": 0.88, "Sn 5s": 0.055, "Sn 5p": 0.5}}, "ground_state": {"method": "r²SCAN", "program": "our DFT code", "energy_above_hull_meV_per_atom": 52, "magnetic_order": "none"}, "notes_on_the_results": {"notes": ["Within 1.5 eV of the Fermi level the density of states, per eV and atom and averaged over about 0.1 eV, is highest (2.81) at the lower end of that range. Within 1.5 eV of the Fermi level it is lowest (0.23) at −0.60 eV."]}, "run_times": {"this_property": ["Our DFT code, r²SCAN single point with density of states (4 atoms, 10×10×10 k-mesh, 18×18×18 k-mesh for the density of states): 17 s on 4 vCPUs (AMD EPYC)."]}}